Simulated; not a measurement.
{"formula": "Rb2Li2USe4", "space_group": "C2/m", "property": "refractive index and optical absorption", "method": {"name": "r²SCAN+rVV10 by independent particles, moved to HSE06's gap, without excitons, local fields, phonons or spin–orbit coupling", "program": "dft", "known_error": "We have no test on magnets, and in our tests on 54 other crystals with direct gaps over 1.2 eV, it missed the refractive index measured below the gap by 3% on average."}, "notes": ["Spin–orbit coupling, which is left out, splits a partly filled f shell, and may change the gap and this spectrum markedly.", "The onsets share the error of HSE06's gap. We have no test on such magnets, and in our tests on four magnetic dioxides of actinides HSE06 missed the measured gap by 0.3 eV on average.", "The remaining notes are on the crystal's structure and ground state.", "A partly filled 5f shell has several states in r²SCAN, and a calculation can end in one that is up to 0.1 eV per atom above the lowest, with another gap and another ranking of the magnetic orders.", "The ground state's moments on uranium are the spins alone, without the orbital moments that spin–orbit coupling brings. The real moments on uranium, and their order, may be quite different, or they may vanish.", "r²SCAN puts the filled 5f levels of uranium too high and the empty ones too low, so the real gap may be much wider than r²SCAN's.", "With spin–orbit coupling a gap in r²SCAN+rVV10 is usually too narrow, so it needn't be nearer the real one than the gap without.", "r²SCAN+rVV10 can choose the wrong magnetic order, or give one to a crystal that really has none."], "caution": "Some of these results are doubtful; see the notes after them.", "values": {"refractive_index_at_long_wavelengths": 2.1, "electronic_permittivity": 4.4, "refractive_index_at_589_nm": 2.18, "refractive_index_at_589_nm_by_polarisation": {"at 6° from c": 2.1, "nearly perpendicular to the bc plane": 2.21, "at 4° from b": 2.24}, "birefringence_at_long_wavelengths": 0.103, "birefringence_at_589_nm": 0.134, "abbe_number": null, "onset_of_direct_absorption_at_1_per_μm_eV": 2.81, "onset_above_band_gap_eV": 0.13, "onset_of_direct_absorption_at_10_per_μm_eV": 3.72, "direct_absorption_at_589_nm_per_μm": 0, "efficiency_of_an_ideal_solar_cell_0.5_μm_thick_by_direct_absorption_percent": 4.1}, "structure": {"cell": {"a": 15.434, "b": 4.281, "c": 7.899, "beta": 109.72}, "sites": [["Rb", "4i", 0.137, 0, 0.5631], ["Li", "4i", 0.3184, 0, 0.0125], ["U", "2a", 0, 0, 0], ["Se", "4i", 0.1935, 0, 0.166], ["Se", "4i", 0.4835, 0, 0.2308]], "relaxed_in": "r²SCAN+rVV10", "starting_structure": "a calculated one from the Alexandria database"}, "ground_state": {"method": "r²SCAN+rVV10", "program": "dft", "energy_above_hull_meV_per_atom": 0, "magnetic_order": "antiferromagnetic"}, "notes_on_the_results": {"notes": ["Every transition is moved up by 1.73 eV, which makes the least direct gap 2.71 eV, as in HSE06. The band gap in HSE06 is 2.68 eV, and without phonons nothing is absorbed between the two.", "The transition across r²SCAN+rVV10's least direct gap is forbidden or nearly so: its Kane energy 2|p|²/m is under 0.01 eV. The first transition at that point whose mean Kane energy is 1 eV or more lies 2.67 eV higher.", "Some polarisation reaches 1 per μm at 2.77 eV, but from 3.12 to 3.51 eV none does, and only at 3.69 eV do they all. The first polarisation lies at 25° from a and the last at 41° from a, 60° apart. In between, the strongest absorption falls back to 0.00 per μm, at 3.37 eV.", "Up to 10 eV, the mean ε₂, smoothed by 0.1 eV, has peaks of 0.22 at 2.9 eV, 5.1 at 6.3 eV and 6.2 at 8.5 eV.", "The mean index rises by 0.0777 from 656 to 486 nm, for an Abbe number of 15.2, which doesn't count, since the crystal absorbs at or near those wavelengths.", "Sunlight (AM1.5G) offers 4.2 mA/cm² above the band gap of 2.68 eV, of which a film 500 nm thick on a mirror, with no reflection at its front, absorbs 1.9. With only the radiative loss of a perfect absorber with that gap, a film's efficiency would be 4.1%. That is as uncertain as the absorption near the edge.", "The shift exceeds the gap that it corrects, so the strength of the absorption near the edge is uncertain. Where that absorption is strong, the index is uncertain too, even at long wavelengths. In a magnet one shift for all transitions is crude, and those within an ion's own shell, which colour many such crystals, are missing. With uranium, spin–orbit coupling could lower the edge by anything from almost nothing to about 1.2 eV, and no value from this spectrum is corrected for that. If p, d or f levels of uranium form a band edge, spin–orbit coupling mixes them, which can brighten a weak or forbidden transition, though not one that parity forbids, and can shrink the spread between polarisations. r²SCAN+rVV10 misplaces the f levels of uranium, so the transitions from or to them are unreliable.", "A weaker band lies below the main absorption, and the onset at 1 per μm may be either's."]}, "run_times": {"this_property": ["HSE06 single point with band energies, 2 runs (18 atoms, 18 k-points, bands at 7 k-points, spin-polarised): 25 min to 2.1 h each on 16 vCPUs (AMD EPYC).", "PBEsol+U single point, 2 runs (18 atoms, 8 k-points, spin-polarised): 14 to 62 s each on 4 vCPUs (AMD EPYC).", "PBEsol+U search for the lowest filling of the orbitals (18 atoms, 8 k-points, spin-polarised, light settings): 1.9 min on 4 vCPUs (AMD EPYC).", "r²SCAN+rVV10 single point with independent-particle optics, 2 runs (18 atoms, 96 k-points, spin-polarised): 14 min (1 k-point for the optics, 52 empty bands) and 63 min (112 empty bands, k·p interpolation between the k-points) on 16 vCPUs (AMD EPYC).", "Together these used 61 vCPU-hours."]}}